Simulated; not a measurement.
{"formula": "BaLaMg2", "space_group": "Pmm2", "property": "plasma frequency and Fermi velocity", "method": {"name": "r²SCAN", "program": "The DFT code and BoltzTraP2 26.3.1", "known_error": "In our tests on 28 metals, its plasma frequencies missed the measured ones by 13% in the median and were mostly too high, most of all in the magnets Fe and FeSn, at 1.7 and 2.6 times the measured."}, "notes": ["BoltzTraP2 interpolated the bands from 265 irreducible k-points. The sums over the Fermi surface are at 300 K, without spin–orbit coupling. The plasma frequency is Drude's, unscreened. All electrons are taken to have one mean free path λ, which isn't calculated. Correlations that make electrons heavier are left out."], "caution": "The crystal's structure or ground state is in some doubt; see the notes after the results.", "values": {"plasma_frequency_eV": 2.71, "rms_fermi_velocity_1e5_m_per_s": 3.67, "resistivity_times_mean_free_path_1e-16_ohm_m2": 27.5, "lowest_plasma_frequency_eV": 2.53, "highest_plasma_frequency_eV": 2.89, "resistivity_times_mean_free_path_along_best_axis_1e-16_ohm_m2": 25.2, "resistivity_times_mean_free_path_along_worst_axis_1e-16_ohm_m2": 31.6}, "structure": {"cell": {"a": 3.909, "b": 5.896, "c": 6.113}, "sites": [["Ba", "1a", 0, 0, 0], ["La", "1b", 0, 0.5, 0.4099], ["Mg", "1c", 0.5, 0, 0.5076], ["Mg", "1d", 0.5, 0.5, 0.8869]], "relaxed_in": "r²SCAN", "starting_structure": "a calculated one from the Alexandria database"}, "ground_state": {"method": "r²SCAN", "program": "dft", "energy_above_hull_meV_per_atom": 81, "magnetic_order": "none"}, "notes_on_the_results": {"notes": ["The plasma frequency is 2.89 eV along b, 2.68 along a and 2.53 along c, with a root mean square of 2.71. On their own k-mesh, these sums have 0.73 states per eV and atom at the Fermi level.", "The resistivity times λ is 25.2 × 10⁻¹⁶ Ω m² along b, 26.4 along a and 31.6 along c, with a harmonic mean of 27.5.", "The remaining notes are on the crystal's structure and ground state.", "Another structure of this formula, one from Alexandria in space group P4/mmm, lies 42 meV per atom below the crystal."]}, "run_times": {"this_property": ["r²SCAN single point with band energies, 3 runs (4 atoms, 320 k-points): from 22 s (bands at 105 k-points) to 23 s (bands at 265 k-points) on 4 vCPUs, summing to 67 s.", "BoltzTraP2, band interpolation and Boltzmann transport, 2 runs (4 atoms, 4 bands): 2 s (105 irreducible k-points) and 2 s (265 irreducible k-points) on 4 vCPUs (AMD EPYC).", "Together these used 4.7 vCPU-minutes."]}}